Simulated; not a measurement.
{"formula": "K2SrGeO4", "space_group": "I-4", "property": "spin–orbit splittings at the band edges", "method": {"name": "r²SCAN with spin–orbit coupling", "program": "dft", "known_error": "In our tests on 11 semiconductors with no atom heavier than tellurium, r²SCAN's split-off energies were typically 5% under the measured ones (in Carrier and Wei, arXiv:cond-mat/0403409), while its gaps are usually too narrow, and its spin splittings have had only one test against measurement (Sakano et al., arXiv:1205.3005)."}, "notes": ["The bands, and so the gap, were made self-consistent with spin–orbit coupling, with no atom moved.", "Coordinates of k are in the reciprocal axes of the conventional cell.", "The remaining notes are on the crystal's structure and ground state.", "The gap in r²SCAN is typically 20 to 30% too narrow, by our tests."], "values": {"r²SCAN_gap_without_the_coupling_eV": 3.7, "r²SCAN_gap_with_the_coupling_eV": 3.7, "valence_top_at": "near k = (0.04, 0.58, 0)", "conduction_bottom_at": "Γ", "valence_spin_splitting_meV": 11, "conduction_spin_splitting_meV": 0, "conduction_spin_splitting_coefficient_α_eV_Å": "under 0.05"}, "structure": {"cell": {"a": 6.048, "c": 8.096}, "sites": [["K", "2a", 0, 0, 0], ["K", "2c", 0, 0.5, 0.25], ["Sr", "2b", 0, 0, 0.5], ["Ge", "2d", 0, 0.5, 0.75], ["O", "8g", 0.1591, 0.3089, 0.6345]], "relaxed_in": "r²SCAN", "starting_structure": "a calculated one from the Alexandria database"}, "ground_state": {"method": "r²SCAN", "program": "dft", "energy_above_hull_meV_per_atom": 58, "magnetic_order": "none"}, "notes_on_the_results": {"notes": ["Without the coupling, neither edge is a threefold level that lies clear of the other bands, so no split-off energy is given.", "Spins at the valence edge: the band's two branches lie 11 meV apart. The edge is a valley away from the k-points at which time reversal makes them meet, so it has no linear coefficient. Of such points the band comes nearest to the edge at the zone-boundary point k = (0.5, 0, 0.5), 48 meV lower, near which its branches part by 2αk, with α of 0.20 eV Å roughly along [3 −1 −2] and next to nothing across it.", "Spins at the conduction edge: the band's two branches lie within 1 meV of each other. Near Γ they have no splitting that is linear in k, or one with a coefficient under 0.05 eV Å."]}, "run_times": {"this_property": ["r²SCAN+SOC single point with band energies (8 atoms, 4×4×4 k-mesh, with a search for the band edges over many further k-points): 15 s on 16 vCPUs (Intel Xeon)."]}}